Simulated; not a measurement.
{"material": "HfO2 with Al on 6.25% of the cation sites and Nb on 6.25% of the cation sites, as a (001) film at -2% biaxial strain", "series": ["Fluorite oxides with 2 Al on cation sites and 2 Nb on cation sites, in a cell of 32 formula units, as a (001) film at -2% strain: the host changes", "HfO2 with 2 X on cation sites and 2 Nb on cation sites, in a cell of 32 formula units, as a (001) film at -2% strain: the element X changes", "HfO2 with 2 Al on cation sites and 2 Nb on cation sites, in a cell of 32 formula units, as a (001) film: the strain changes"], "method": "Plane-wave PAW DFT in our DFT code, with static nuclei, in a neutral periodic cell of 32 formula units, Hf28Al2Nb2O64. Structures were searched with the learned potential PET-MAD, which also proposed the steps, and relaxed on r²SCAN+rVV10's forces at the k-point (¼, ¼, ¼). Values in r²SCAN, PBEsol and LDA are each relaxed again in that functional, on its own lattice, and HSE06's are single points on the r²SCAN+rVV10 structures. Energies, gaps and charges are taken on four k-points that include Γ, after a search for lower electronic states, which also tries spin in the main method, and in the others if the gap is narrow. A gap is between the last filled and the first empty level there, a defect's included. The smooth cutoff is centred at 570 eV, or 510 eV in HSE06. The film is a bulk cell with no surfaces, whose plane is held at this strain from the same composition's stress-free polar phase (positive is tensile). It can stretch and shear out of that plane. The polar phase's long axis is a, its polar and spacer layers alternate along b, and its polar axis is c. Space groups are those of the pure oxides. Each phase was tested for a plateau by relaxing its atoms further, towards 0.001 eV/Å, and then its cell if they moved, and any fall of over 0.5 meV per formula unit was kept. The cations are in one fixed quasi-random arrangement. Coordinations are Hoppe's effective ones, with their weighted bond lengths. The search for the tetragonal phase leans against forms in which Hf and Zr lose their eighth bond, and of two searches for a sevenfold phase, one that keeps it whole is preferred to one that half collapses. Each rival phase is clamped to the same plane, in the lowest of the orientations that fit it best. The polar phase has the film's named orientation, and is listed again in its own lowest one, which is the fair match for its rivals. Lattices are in the first one's axes. The orientations that are tried follow the pure phase's shape and symmetry, so with dopants or vacancies an untried one can lie lower. The other methods keep the main one's orientations, which needn't be their lowest, as the functionals differ in how far they favour a denser one. A phase that wasn't found may last in an orientation that fits less well. Two cells' levels are lined up by the mean electrostatic potential at their O atoms. There is no vibrational, surface or interface energy.", "known_errors": ["The checks against measurements give mean differences, for r²SCAN+rVV10 unless another method is named. Our marks were set beforehand. A value's is in brackets, and changes between compositions or stresses have to be within 50% of their size, with 80% going the right way.", "The polar phase's lattice constants, against measured ones of HfO2 with Ce, Y or Zr and of ZrO2: 0.6% off on 16 values (mark 1%). This met our marks.", "The HSE06 gap, against a film of Hf0.5Zr0.5O2: 6% too high on 1 value (mark 10%). This met our marks.", "The tetragonal phase's energy over the monoclinic's at 0 K, against the heats of that change in hot HfO2 and ZrO2: 28% too high on 2 values (mark 30%); the change is 98% off. This missed our marks.", "Whether the dopants with which one lab found a high remanent polarisation (Y, La, Sr, Ba, Nd, Sm and Er) favour polar over monoclinic HfO2, at 6.25%, more than those with a low one (Al, Ga, In, Mg, Co and Ni): 42 of 42 pairs go the right way. This met our marks. The order within either group wasn't tested.", "Which way HfO2's phases move with more Y, Sr, Ba, Mg or Ce, against experiment: 5 of 6 go the right way. This met our marks. The wrong one is Mg's.", "Other dopants weren't checked, nor the effects of vacancies or strain.", "VASP's r²SCAN+rVV10 differs by 6% on 23 energies (of 36 meV per formula unit on average).", "In undoped crystals, on 33 energies (of 47 meV per formula unit on average), the differences from the RPA are 6% for r²SCAN+rVV10, 33% for r²SCAN, 13% for PBEsol, 35% for LDA and 50% for HSE06.", "A doped cell's stress-free phases are searched twice, the second time harder. So a lower form may remain.", "Another quasi-random arrangement of the dopants changed 84 energies between phases by 24% on average, and 28 meV per formula unit at most."], "doubts": ["Some of these results are doubtful; see the notes after them."], "energy_over_the_polar_phase_meV_per_formula_unit": {"monoclinic (P2₁/c)": {"r²SCAN+rVV10": -38.9, "r²SCAN": -51.9, "PBEsol": -53.8, "LDA": -45.4, "HSE06": -58.9, "methods_agree_on_the_sign": "yes"}, "antipolar orthorhombic (Pbca)": {"r²SCAN+rVV10": -16.6, "r²SCAN": -6.6, "PBEsol": -16.3, "LDA": -23.3, "HSE06": -18.3, "methods_agree_on_the_sign": "yes"}, "tetragonal (P4₂/nmc)": {"r²SCAN+rVV10": 28.5, "r²SCAN": 23.7, "PBEsol": 23.7, "LDA": 26.3, "HSE06": 11.1, "methods_agree_on_the_sign": "yes"}, "non-polar orthorhombic (Pbcn)": {"r²SCAN+rVV10": -6.8, "r²SCAN": -44.3, "PBEsol": -4.9, "LDA": 46.8, "HSE06": -77.0, "methods_agree_on_the_sign": "no"}, "best-oriented polar": {"r²SCAN+rVV10": -13.5, "r²SCAN": -10.0, "PBEsol": -14.3, "LDA": -17.3, "HSE06": -25.3, "methods_agree_on_the_sign": "yes"}}, "lowest_of_these": {"r²SCAN+rVV10": "monoclinic", "r²SCAN": "monoclinic", "PBEsol": "monoclinic", "LDA": "monoclinic", "HSE06": "Pbcn"}, "changes": {"from": "HfO2 with Al on 6.25% of the cation sites and Nb on 6.25% of the cation sites, as a (001) film at 0% biaxial strain", "the monoclinic (P2₁/c) phase's energy over that of the polar phase in the film's named orientation, in meV per formula unit": {"r²SCAN+rVV10": -10.4, "r²SCAN": -13.4, "PBEsol": -9.2, "LDA": -7.3, "HSE06": -12.4, "methods_agree_on_the_sign": "yes"}, "the antipolar orthorhombic (Pbca) phase's energy over that of the polar phase in the film's named orientation, in meV per formula unit": {"r²SCAN+rVV10": -24.4, "r²SCAN": -22.9, "PBEsol": -24.1, "LDA": -26.3, "HSE06": -33.5, "methods_agree_on_the_sign": "yes"}, "the tetragonal (P4₂/nmc) phase's energy over that of the polar phase in the film's named orientation, in meV per formula unit": {"r²SCAN+rVV10": -4.3, "r²SCAN": -1.2, "PBEsol": -6.2, "LDA": -8.9, "HSE06": -11.6, "methods_agree_on_the_sign": "too close to tell", "note": "In the other case the tetragonal cell has lost many of its eighth bonds."}, "the non-polar orthorhombic (Pbcn) phase's energy over that of the polar phase in the film's named orientation, in meV per formula unit": {"r²SCAN+rVV10": -64.1, "r²SCAN": -66.1, "PBEsol": -59.9, "LDA": -59.0, "HSE06": -65.0, "methods_agree_on_the_sign": "yes"}, "the best-oriented polar phase's energy over that of the polar phase in the film's named orientation, in meV per formula unit": {"r²SCAN+rVV10": -13.5, "r²SCAN": -10.0, "PBEsol": -14.3, "LDA": -17.3, "HSE06": -25.2, "methods_agree_on_the_sign": "yes"}, "the polar phase's gap, in eV": {"r²SCAN+rVV10": 0.01, "r²SCAN": 0.0, "PBEsol": -0.01, "LDA": -0.01, "HSE06": 0.01, "methods_agree_on_the_sign": "too close to tell"}, "the polar phase's last filled and first empty levels, in eV": {"HSE06": [0.06, 0.07]}}, "phases": {"polar orthorhombic (Pca2₁)": {"search": "PET-MAD relaxed 17 starts, of which 17 kept this phase, and r²SCAN+rVV10 refined 2.", "r²SCAN+rVV10": {"a_b_c_A": [5.13, 4.879, 5.087], "angles_deg": [90.8, 89.4, 90.0], "volume_per_cation_site_A3": 31.83, "by_element": {"Al": {"coordination": 5.2, "bond_A": 1.916, "bader_charge_e": 2.6}, "Hf": {"coordination": 6.7, "bond_A": 2.112, "bader_charge_e": 2.72}, "Nb": {"coordination": 6.5, "bond_A": 2.028, "bader_charge_e": 2.88}, "O": {"coordination": 3.3, "bond_A": 2.09, "bader_charge_e": -1.36}}, "mean_anion_shifts_from_fluorite_A": {"tetragonal_along_a": 0.348, "polar_along_c": 0.28, "antipolar_along_c": 0.314}, "mean_stress_in_the_plane_GPa": -9.7, "rms_shift_from_the_pure_phase_A": 0.11}, "r²SCAN": {"a_b_c_A": [5.152, 4.891, 5.1], "angles_deg": [90.8, 89.4, 90.0]}, "PBEsol": {"a_b_c_A": [5.126, 4.881, 5.086], "angles_deg": [90.8, 89.4, 90.0]}, "LDA": {"a_b_c_A": [5.075, 4.842, 5.045], "angles_deg": [90.8, 89.4, 90.0]}, "gap_eV": {"r²SCAN+rVV10": 3.58, "r²SCAN": 3.58, "PBEsol": 3.15, "LDA": 3.16, "HSE06": 4.71}}, "monoclinic (P2₁/c)": {"search": "PET-MAD relaxed 20 starts, of which 20 kept this phase, and r²SCAN+rVV10 refined 4.", "r²SCAN+rVV10": {"a_b_c_A": [5.13, 4.879, 5.307], "angles_deg": [97.6, 89.7, 90.0], "volume_per_cation_site_A3": 32.92, "by_element": {"Al": {"coordination": 5.4, "bond_A": 1.936, "bader_charge_e": 2.6}, "Hf": {"coordination": 6.6, "bond_A": 2.105, "bader_charge_e": 2.71}, "Nb": {"coordination": 6.5, "bond_A": 2.025, "bader_charge_e": 2.88}, "O": {"coordination": 3.3, "bond_A": 2.089, "bader_charge_e": -1.36}}, "mean_stress_in_the_plane_GPa": -7.8}, "r²SCAN": {"a_b_c_A": [5.152, 4.891, 5.332], "angles_deg": [97.7, 89.7, 90.0]}, "PBEsol": {"a_b_c_A": [5.126, 4.881, 5.317], "angles_deg": [97.9, 89.8, 90.0]}, "LDA": {"a_b_c_A": [5.075, 4.842, 5.268], "angles_deg": [98.0, 89.8, 90.0]}, "gap_eV": {"r²SCAN+rVV10": 3.52, "r²SCAN": 3.52, "PBEsol": 3.09, "LDA": 3.1, "HSE06": 4.63}, "last_filled_and_first_empty_levels'_shifts_from_the_polar_phase_eV": {"HSE06": [-0.05, -0.13]}}, "antipolar orthorhombic (Pbca)": {"search": "PET-MAD relaxed 18 starts, of which 18 kept this phase, and r²SCAN+rVV10 refined 2.", "r²SCAN+rVV10": {"a_b_c_A": [5.13, 4.879, 5.19], "angles_deg": [89.9, 89.8, 90.0], "volume_per_cation_site_A3": 32.48, "by_element": {"Al": {"coordination": 5.1, "bond_A": 1.949, "bader_charge_e": 2.6}, "Hf": {"coordination": 6.8, "bond_A": 2.131, "bader_charge_e": 2.73}, "Nb": {"coordination": 6.5, "bond_A": 2.044, "bader_charge_e": 2.88}, "O": {"coordination": 3.3, "bond_A": 2.111, "bader_charge_e": -1.36}}, "mean_stress_in_the_plane_GPa": 1.3}, "r²SCAN": {"a_b_c_A": [5.152, 4.891, 5.2], "angles_deg": [89.9, 89.8, 90.0]}, "PBEsol": {"a_b_c_A": [5.126, 4.881, 5.189], "angles_deg": [90.0, 89.7, 90.0]}, "LDA": {"a_b_c_A": [5.075, 4.842, 5.148], "angles_deg": [90.0, 89.7, 90.0]}, "gap_eV": {"r²SCAN+rVV10": 3.45, "r²SCAN": 3.43, "PBEsol": 3.07, "LDA": 3.08, "HSE06": 4.56}, "last_filled_and_first_empty_levels'_shifts_from_the_polar_phase_eV": {"HSE06": [-0.07, -0.22]}}, "tetragonal (P4₂/nmc)": {"search": "PET-MAD relaxed 26 starts, of which 26 kept this phase, and r²SCAN+rVV10 refined 1.", "r²SCAN+rVV10": {"a_b_c_A": [5.13, 4.879, 5.26], "angles_deg": [90.5, 93.5, 90.0], "volume_per_cation_site_A3": 32.85, "by_element": {"Al": {"coordination": 4.0, "bond_A": 1.807, "bader_charge_e": 2.59}, "Hf": {"coordination": 6.3, "bond_A": 2.108, "bader_charge_e": 2.72}, "Nb": {"coordination": 5.7, "bond_A": 1.997, "bader_charge_e": 2.88}, "O": {"coordination": 3.0, "bond_A": 2.078, "bader_charge_e": -1.36}}, "mean_stress_in_the_plane_GPa": -3.9, "rms_shift_from_the_pure_phase_A": 0.34, "share_of_Hf_and_Zr_with_eight_bonds_of_those_that_vacancies_allow": 0.32}, "r²SCAN": {"a_b_c_A": [5.152, 4.891, 5.285], "angles_deg": [90.7, 93.5, 90.0]}, "PBEsol": {"a_b_c_A": [5.126, 4.881, 5.255], "angles_deg": [90.3, 94.0, 90.0]}, "LDA": {"a_b_c_A": [5.075, 4.842, 5.195], "angles_deg": [90.3, 93.8, 90.0]}, "gap_eV": {"r²SCAN+rVV10": 3.8, "r²SCAN": 3.8, "PBEsol": 3.38, "LDA": 3.4, "HSE06": 4.91}, "last_filled_and_first_empty_levels'_shifts_from_the_polar_phase_eV": {"HSE06": [-0.19, 0.01]}}, "non-polar orthorhombic (Pbcn)": {"search": "PET-MAD relaxed 17 starts, of which 17 kept this phase, and r²SCAN+rVV10 refined 1.", "r²SCAN+rVV10": {"a_b_c_A": [5.13, 4.879, 5.669], "angles_deg": [90.1, 90.1, 90.0], "volume_per_cation_site_A3": 35.48, "by_element": {"Al": {"coordination": 5.8, "bond_A": 1.949, "bader_charge_e": 2.6}, "Hf": {"coordination": 5.8, "bond_A": 2.075, "bader_charge_e": 2.73}, "Nb": {"coordination": 5.6, "bond_A": 1.979, "bader_charge_e": 2.9}, "O": {"coordination": 2.9, "bond_A": 2.059, "bader_charge_e": -1.37}}, "mean_stress_in_the_plane_GPa": -0.8}, "r²SCAN": {"a_b_c_A": [5.152, 4.891, 5.694], "angles_deg": [90.2, 90.1, 90.0]}, "PBEsol": {"a_b_c_A": [5.126, 4.881, 5.677], "angles_deg": [90.1, 90.1, 90.0]}, "LDA": {"a_b_c_A": [5.075, 4.842, 5.61], "angles_deg": [90.1, 90.1, 90.0]}, "gap_eV": {"r²SCAN+rVV10": 3.94, "r²SCAN": 3.93, "PBEsol": 3.54, "LDA": 3.58, "HSE06": 5.05}, "last_filled_and_first_empty_levels'_shifts_from_the_polar_phase_eV": {"HSE06": [-0.33, 0.02]}}, "best-oriented polar": {"search": "PET-MAD relaxed 17 starts, of which 17 kept this phase, and r²SCAN+rVV10 refined 1.", "r²SCAN+rVV10": {"a_b_c_A": [5.13, 4.879, 5.246], "angles_deg": [90.4, 89.2, 90.0], "volume_per_cation_site_A3": 32.83, "by_element": {"Al": {"coordination": 5.7, "bond_A": 1.961, "bader_charge_e": 2.6}, "Hf": {"coordination": 6.6, "bond_A": 2.125, "bader_charge_e": 2.73}, "Nb": {"coordination": 6.4, "bond_A": 2.033, "bader_charge_e": 2.88}, "O": {"coordination": 3.3, "bond_A": 2.105, "bader_charge_e": -1.36}}, "mean_stress_in_the_plane_GPa": 0.7}, "r²SCAN": {"a_b_c_A": [5.152, 4.891, 5.27], "angles_deg": [90.4, 89.1, 90.0]}, "PBEsol": {"a_b_c_A": [5.126, 4.881, 5.242], "angles_deg": [90.4, 89.2, 90.0]}, "LDA": {"a_b_c_A": [5.075, 4.842, 5.191], "angles_deg": [90.4, 89.2, 90.0]}, "gap_eV": {"r²SCAN+rVV10": 3.59, "r²SCAN": 3.6, "PBEsol": 3.18, "LDA": 3.18, "HSE06": 4.72}, "last_filled_and_first_empty_levels'_shifts_from_the_polar_phase_eV": {"HSE06": [-0.05, -0.04]}}}, "r²SCAN+rVV10_structure_of_the_polar_phase": {"cell_A": [[10.26, 0.0, 0.0], [0.0, 9.759, 0.0], [0.104, -0.141, 10.173]], "fractional_positions": {"Al": "0.0241 0.9889 0.0284; 0.5333 0.4939 0.5190", "Hf": "0.0188 0.0118 0.4933; 0.9829 0.2358 0.2426; 0.9842 0.2357 0.7488; 0.0157 0.5127 0.9984; 0.0127 0.5081 0.5005; 0.9795 0.7392 0.2532; 0.9827 0.7475 0.7535; 0.2353 0.0127 0.2468; 0.2283 0.0128 0.7522; 0.2616 0.2397 0.9954; 0.2697 0.2492 0.4994; 0.2325 0.5104 0.7469; 0.2668 0.7475 0.9945; 0.2643 0.7387 0.4979; 0.5136 0.0106 0.0022; 0.5150 0.0110 0.4960; 0.4857 0.2491 0.2558; 0.4829 0.2392 0.7502; 0.5175 0.5115 0.9941; 0.4827 0.7368 0.2507; 0.7328 0.0119 0.2450; 0.7347 0.0122 0.7515; 0.7688 0.2380 0.9975; 0.7672 0.2410 0.4988; 0.7273 0.5096 0.2525; 0.7355 0.5093 0.7493; 0.7690 0.7478 0.0017; 0.7612 0.7396 0.5001", "Nb": "0.2305 0.5134 0.2447; 0.4831 0.7346 0.7392", "O": "0.1271 0.1393 0.1163; 0.1214 0.1513 0.3692; 0.1314 0.1472 0.6184; 0.1261 0.1580 0.8661; 0.0649 0.4157 0.1843; 0.1859 0.4169 0.4251; 0.0652 0.4121 0.6802; 0.1882 0.4197 0.9339; 0.1340 0.6476 0.1275; 0.1118 0.6441 0.3742; 0.1316 0.6472 0.6247; 0.1188 0.6519 0.8748; 0.0640 0.9108 0.1883; 0.1874 0.9115 0.4277; 0.0669 0.9126 0.6771; 0.1766 0.9208 0.9406; 0.3805 0.1147 0.1271; 0.3703 0.1087 0.3760; 0.3794 0.0979 0.6262; 0.3693 0.0999 0.8764; 0.3077 0.3458 0.1906; 0.4388 0.3541 0.4391; 0.3143 0.3362 0.6844; 0.4328 0.3387 0.9325; 0.3751 0.5991 0.1181; 0.3489 0.6123 0.3578; 0.3927 0.5986 0.6101; 0.3724 0.6051 0.8646; 0.3191 0.8428 0.1725; 0.4328 0.8383 0.4323; 0.3161 0.8268 0.6911; 0.4359 0.8371 0.9222; 0.6309 0.1496 0.1249; 0.6191 0.1494 0.3741; 0.6298 0.1416 0.6250; 0.6149 0.1479 0.8760; 0.5616 0.4150 0.1766; 0.6822 0.4139 0.4391; 0.5658 0.4104 0.6829; 0.6869 0.4147 0.9306; 0.6289 0.6494 0.1226; 0.6074 0.6395 0.3789; 0.6273 0.6411 0.6236; 0.6156 0.6544 0.8679; 0.5616 0.9143 0.1849; 0.6843 0.9128 0.4320; 0.5601 0.9003 0.6835; 0.6842 0.9170 0.9363; 0.8862 0.0926 0.1121; 0.8707 0.1010 0.3681; 0.8804 0.0991 0.6189; 0.8634 0.1114 0.8647; 0.8131 0.3330 0.1856; 0.9356 0.3354 0.4298; 0.8164 0.3377 0.6793; 0.9364 0.3411 0.9325; 0.8792 0.6008 0.1265; 0.8634 0.6014 0.3766; 0.8807 0.6052 0.6266; 0.8687 0.6085 0.8764; 0.8112 0.8341 0.1881; 0.9334 0.8356 0.4364; 0.8105 0.8355 0.6869; 0.9370 0.8506 0.9415"}}, "notes_on_the_results": {"doubts": ["The cell that is listed as tetragonal is so only on average. It has distorted with the cell's own period, and only 32% of the Hf and Zr that could have eight bonds keep them. An undistorted tetragonal phase would lie higher."]}, "run_times": ["one phase's search with PET-MAD, and its r²SCAN+rVV10 relaxations in our DFT code, 10 runs (96 atoms): 163 to 680 s each on 8 vCPUs (AMD EPYC).", "tighter r²SCAN+rVV10 relaxations of the phases in our DFT code, 7 runs (96 atoms): 74 to 216 s each on 8 vCPUs (AMD EPYC 9755, Intel Xeon).", "one phase's r²SCAN+rVV10 relaxations in our DFT code as a clamped film, with starts and steps from PET-MAD, 6 runs (96 atoms): 191 to 440 s each on 8 vCPUs (AMD EPYC, AMD EPYC 9755, Intel Xeon).", "r²SCAN+rVV10 single points in our DFT code, with a search for lower electronic states and Bader charges (96 atoms): 2,142 s on 8 vCPUs (AMD EPYC 9755).", "the phases, bands and saddle relaxed again in r²SCAN, in our DFT code, with steps from PET-MAD (96 atoms): 2,627 s on 8 vCPUs (AMD EPYC 9755).", "tighter r²SCAN relaxations of the phases in our DFT code (96 atoms): 511 s on 8 vCPUs (AMD EPYC 9755).", "r²SCAN single points in our DFT code, with a search for lower electronic states (96 atoms): 997 s on 8 vCPUs (AMD EPYC 9755).", "the phases, bands and saddle relaxed again in PBEsol, in our DFT code, with steps from PET-MAD (96 atoms): 1,792 s on 8 vCPUs (Intel Xeon 6975P-C).", "tighter PBEsol relaxations of the phases in our DFT code (96 atoms): 297 s on 8 vCPUs (AMD EPYC 9755).", "PBEsol single points in our DFT code, with a search for lower electronic states (96 atoms): 292 s on 8 vCPUs (AMD EPYC 9755).", "the phases, bands and saddle relaxed again in LDA, in our DFT code, with steps from PET-MAD (96 atoms): 2,191 s on 8 vCPUs (AMD EPYC 9755).", "tighter LDA relaxations of the phases in our DFT code (96 atoms): 257 s on 8 vCPUs (AMD EPYC 9755).", "LDA single points in our DFT code, with a search for lower electronic states (96 atoms): 292 s on 8 vCPUs (AMD EPYC 9755).", "HSE06 single points in our DFT code, with a search for lower electronic states (96 atoms): 88 s on one H100."]}